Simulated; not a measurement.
{"formula": "LiTlMg2Cl6", "space_group": "C2/c", "property": "Bader charges", "method": {"name": "r²SCAN+rVV10, with Bader's analysis of the density", "program": "our DFT code", "known_error": "In our tests on over 100 crystals, our DFT code's and VASP's mean charges of an element differed by 0.01 e in the median, and by about 0.3 e at most, in perchlorates, where our DFT code's match a calculation with all the electrons."}, "notes": ["A Bader charge is not an oxidation state: in a salt it's usually smaller, and in an alloy it also counts how the atoms share the space.", "Our own script averages the atoms' charges, and gives any maximum of the density on a bond between two like atoms of a non-metal or metalloid to those atoms.", "The values leave out spin–orbit coupling.", "The remaining notes are on the crystal's structure and ground state.", "Without spin–orbit coupling, the gap in r²SCAN+rVV10 of a halide of Tl or Pb is typically about 10% too narrow.", "With spin–orbit coupling a gap in r²SCAN+rVV10 is usually too narrow, so it needn't be nearer the real one than the gap without."], "caution": "The crystal's structure or ground state is in some doubt; see the notes after the results.", "values": {"mean_charges_e": {"Li": 0.9, "Tl": 0.76, "Mg": 1.73, "Cl": -0.85}, "mean_basin_volumes_Å3": {"Li": 3.6, "Tl": 30.8, "Mg": 6.2, "Cl": 36.9}}, "structure": {"cell": {"a": 13.298, "b": 11.953, "c": 7.473, "beta": 112.43}, "sites": [["Li", "4e", 0, 0.179, 0.25], ["Tl", "4e", 0, 0.8416, 0.25], ["Mg", "8f", 0.189, 0.4325, 0.6914], ["Cl", "8f", 0.1227, 0.2707, 0.5177], ["Cl", "8f", 0.1214, 0.0586, 0.1707], ["Cl", "8f", 0.1331, 0.4199, 0.9605]], "relaxed_in": "r²SCAN+rVV10", "starting_structure": "a calculated one from the Alexandria database"}, "ground_state": {"method": "r²SCAN+rVV10", "program": "our DFT code", "energy_above_hull_meV_per_atom": 111, "magnetic_order": "none"}, "notes_on_the_results": {"notes": ["The basins leave out 2% of the cell, where the density is under 0.001 electrons per bohr³.", "The remaining notes are on the crystal's structure and ground state.", "The crystal's relaxation moved far from the starting structure."]}, "run_times": {"this_property": ["Our DFT code, r²SCAN+rVV10 single point with Bader charges (20 atoms, 75 k-points): 28 s on 16 vCPUs (Intel Xeon)."]}}